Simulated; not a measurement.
{"formula": "NbCrMnAl", "space_group": "F-43m", "property": "magnetocrystalline anisotropy and orbital moments", "method": {"name": "r²SCAN with spin–orbit coupling, by second variation with a local stand-in for r²SCAN's exchange–correlation kernel in the spins' response", "program": "dft", "known_error": "Our tests hardly cover such a crystal, and so don't give its error."}, "notes": ["The crystal and its order are cubic, so to second order in the coupling no direction is favoured. The fourth-order constant that is left isn't calculated.", "Orbital moments are means over a site's atoms, within atomic spheres, in second variation, and positive where parallel to the atom's spin.", "The finest k-mesh has 343 points, with 44 empty bands and a smearing of 0.05 eV.", "The remaining notes are on the crystal's structure and ground state.", "r²SCAN puts the magnetic metals Cr, Fe and Co too low in energy beside many of their compounds, so one that has been made can seem unstable, most of all where that element is among its competing phases.", "r²SCAN can give a metal moments that are too large, or that the real one lacks, and can choose the wrong order."], "caution": "Some of these results are doubtful; see the notes after them.", "structure": {"cell": {"a": 6.061}, "sites": [["Nb", "4a", 0, 0, 0], ["Cr", "4c", 0.25, 0.25, 0.25], ["Mn", "4d", 0.75, 0.75, 0.75], ["Al", "4b", 0.5, 0.5, 0.5]], "relaxed_in": "r²SCAN", "starting_structure": "a calculated one from the Open Quantum Materials Database"}, "values": {"anisotropy_constant_MJ_per_m3": null, "spin_magnetisation_T": 0.63, "orbital_moments_μB": {"spins along a": {"Nb": -0.016, "Cr": -0.012, "Mn": 0.008, "Al": 0.003}}}, "ground_state": {"method": "r²SCAN", "program": "dft", "energy_above_hull_meV_per_atom": 37, "magnetic_order": "ferrimagnetic"}, "notes_on_the_results": {"notes": ["These values may be far off, even in sign, since it is an insulator whose Nb has 0 of one spin's d orbitals, and none of the other's, over 80% full.", "Spin–orbit coupling is added to the collinear state by second variation. In r²SCAN the spin moments within atomic spheres are Nb −0.54, Cr 2.43, Mn 1.20, Al −0.05 μB. Without spin–orbit coupling, and on a rough k-mesh, the gap is about 0.2 eV, though the ground state's bands touch or overlap between its points."]}, "run_times": {"this_property": ["r²SCAN single point with force-theorem magnetic anisotropy (4 atoms, 7×7×7 k-mesh, spin-polarised): 18 s on 4 vCPUs (AMD EPYC)."]}}